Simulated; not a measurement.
{"formula": "K6NiSi2O8", "space_group": "P-1", "property": "electric field gradients and quadrupole couplings", "method": {"name": "r²SCAN+U (U = 2.4 eV on Ni)", "program": "our DFT code", "known_error": "In our tests on 74 crystals, none a known magnet or with a U, 83 quadrupole couplings lay typically 10% from the measured ones, but small ones can be far off, and in four salts with nearly degenerate d orbitals Fe's Mössbauer splittings were mostly 1.6 to 3 times too large."}, "notes": ["The gradients are for atoms at rest. Vzz is the tensor's principal value of largest size. A coupling is the size of eQVzz/h, for the isotope's tabulated quadrupole moment Q (Stone, IAEA, INDC(NDS)-0833, 2021). A site's number counts its element's sites in the structure's order.", "The gradient at Ni is less sure than the known error says. In our repeats of gradients over 0.3 × 10²¹ V/m² that passed our other checks, our DFT code's and VASP's sizes differed by over a quarter at 17 of 48 sites of Ni and 12 of 44 of Ir, against 4% of all others.", "The remaining notes are on the crystal's structure and ground state.", "In a compound of low-spin Fe, Co or Ni without moments, the gap in r²SCAN+U can be too wide as well as too narrow."], "caution": "Some of these results are doubtful; see the notes after them.", "structure": {"cell": {"a": 6.167, "b": 6.663, "c": 7.437, "alpha": 83.86, "beta": 87.76, "gamma": 69.6}, "sites": [["K", "2i", 0.2011, 0.1955, 0.5261], ["K", "2i", 0.2729, 0.3077, 0.0533], ["K", "2i", 0.3428, 0.6662, 0.3366], ["Ni", "1a", 0, 0, 0], ["Si", "2i", 0.2181, 0.7433, 0.7699], ["O", "2i", 0.02, 0.0374, 0.2473], ["O", "2i", 0.1684, 0.5364, 0.7104], ["O", "2i", 0.2466, 0.734, 0.993], ["O", "2i", 0.4367, 0.7785, 0.6614]], "relaxed_in": "r²SCAN+U (U = 2.4 eV on Ni)", "starting_structure": "a guess, made by putting other elements into another crystal's structure, and relaxing or resizing it with learned potentials"}, "values": {"sites": {"K1": {"Vzz_1e21_V_per_m2": -1.57, "asymmetry": 0.54, "Vzz_axis": "at 62° to its shortest bond (to O)", "isotope": "39K", "quadrupole_coupling_size_MHz": 2.28, "highest_NQR_line_MHz": 1.2}, "K2": {"Vzz_1e21_V_per_m2": 3.03, "asymmetry": 0.35, "Vzz_axis": "at 81° to its shortest bond (to O)", "isotope": "39K", "quadrupole_coupling_size_MHz": 4.42, "highest_NQR_line_MHz": 2.26}, "K3": {"Vzz_1e21_V_per_m2": 4.71, "asymmetry": 0.29, "Vzz_axis": "at 87° to its shortest bond (to O)", "isotope": "39K", "quadrupole_coupling_size_MHz": 6.87, "highest_NQR_line_MHz": 3.48}, "Ni": {"Vzz_1e21_V_per_m2": -22.6, "asymmetry": 0.05, "isotope": "61Ni", "quadrupole_coupling_size_MHz": 88.4, "highest_NQR_line_MHz": 44.2}, "Si": {"Vzz_1e21_V_per_m2": 3.05, "asymmetry": 0.3}, "O1": {"Vzz_1e21_V_per_m2": 5.73, "asymmetry": 0.94, "isotope": "17O", "quadrupole_coupling_size_MHz": 3.55, "highest_NQR_line_MHz": 0.948}, "O2": {"Vzz_1e21_V_per_m2": 3.39, "asymmetry": 0.49, "isotope": "17O", "quadrupole_coupling_size_MHz": 2.1, "highest_NQR_line_MHz": 0.603}, "O3": {"Vzz_1e21_V_per_m2": 5.61, "asymmetry": 0.86, "isotope": "17O", "quadrupole_coupling_size_MHz": 3.47, "highest_NQR_line_MHz": 0.94}, "O4": {"Vzz_1e21_V_per_m2": 3.74, "asymmetry": 0.43, "isotope": "17O", "quadrupole_coupling_size_MHz": 2.32, "highest_NQR_line_MHz": 0.672}}}, "ground_state": {"method": "r²SCAN+U", "program": "our DFT code", "energy_above_hull_meV_per_atom": 27, "magnetic_order": "none"}, "notes_on_the_results": {"notes": ["Where the asymmetry is near 1, Vzz's sign and axis say little."]}, "run_times": {"this_property": ["Our DFT code, r²SCAN+U single point with electric field gradients (17 atoms, 144 k-points): 19 s on 16 vCPUs (Intel Xeon)."]}}